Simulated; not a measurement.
{"title": "Selective deposition: binding and first reactions of Si₃H₈ [trisilane] on bare Si₀.₅Ge₀.₅(100), with buckled dimers (p(2×2))", "notation": "A star marks what is bound to the surface. SiH₃ is silyl.", "series": [{"series": "Selective deposition: Si₃H₈ [trisilane] on each surface", "what_changes": "the surface"}, {"series": "Selective deposition: each precursor on bare Si₀.₅Ge₀.₅(100), with buckled dimers (p(2×2))", "what_changes": "the precursor"}], "method": {"slab": "The slab was cut from the bulk crystal, with 7 atomic layers and an H-capped back. The lowest 2 layers and their H are held. For this record DFT relaxed all but the 32 held atoms of the slab's 72 (Ge₂₈Si₂₈H₁₆), in a periodic cell of 11.07 by 11.07 Å at 90° (1.22 nm²) that is 30 Å high.", "dft": "Plane-wave PAW DFT, with a cutoff of 510 eV (around which the plane waves fade out), a 2×2 mesh of k-points shifted from Γ by 0.5 and 0.5 of a step, Gaussian smearing of 0.01 eV and a dipole correction. Each gas is one molecule in a box, at the same cutoff. Structures were converged on r²SCAN+rVV10's own forces, to 0.03 eV/Å unless a doubt says otherwise, by our optimiser, in which a learned potential only chooses the next point. Each energy is then a single point with a search for lower electronic states, magnetic ones included. The values in HSE06-D3(BJ), optB88-vdW and rev-vdW-DF2 are such single points on r²SCAN+rVV10's structures, and not those methods' own minima or saddles. ωB97M-V was run only where r²SCAN+rVV10 gives the slab a gap of over 1.2 eV in all the states concerned.", "search_for_poses": "Poses of the whole molecule were proposed by the learned potential PET-MAD-S 1.6.0 and another learned potential, from 240 starts and by brief heating. DFT relaxed 9 of the lowest. The bound state is the lowest that stayed whole, of those and of the reactions' own starts, and a lower one may exist.", "search_for_reactions": "The sorts of reaction were chosen by rule, from the molecule's groups and the face's sites. Each was searched with the potential PET-MAD (PET-MAD-S 1.6, learned from r²SCAN without spin), with D3(BJ) added, from many docked starts at a few sites of each kind and from the lowest poses, by climbing from half-made bonds and by driving them. A second search with a learned potential proposed further paths. DFT followed the likeliest paths of the likeliest sorts, going by their tops and by how firmly their products are held. A product is its own path's, where one was joined, and a lower one may lie at another site. A saddle has a negative curvature in DFT, and was followed down on both sides unless its outcome says otherwise. No barrier was searched for between the gas, the bound state and a path's own start. A lower path, or another reaction altogether, may exist.", "warnings": "The optimiser's points go through the program's interface for dynamics, which can warn of a trajectory's energy whenever the search jumps to an unrelated structure. A real change of electronic state at a given structure shows against its single point, and is then listed as a doubt.", "states": "All of these are r²SCAN+rVV10's, unless a key names another method. An atom's number is its place in the cell, and a bonded neighbour is any atom within about 1.3 times the sum of the covalent radii, which at a saddle can be a mere contact. Energies count from the surface before the step, with any arriving gas far away. An imaginary wavenumber is from DFT's curvature along a direction that the optimiser's model gave, so its size is a lower limit. Bader's charges are left out where their basins were doubtful, and on a slab with covalent bonds between like atoms, where their signs can mislead. Löwdin's are on another scale, and are too positive by the electrons that their orbitals miss, as their mean shows. A slab's gap and edges are those of the whole thin slab at its k-points, surface states and underside included, so they aren't the material's own. Those points omit Γ, so they can overstate even the slab's gap, and serve only to compare states. Where a molecule has no bound empty level, its LUMO is a state of its box. The dipole is the whole cell's, and is positive where its positive end is on top. Lists of vibrations hold the other atoms still, and so can give a smaller imaginary one. Positions are those of the molecule and the atoms that hold it, with the vacuum along +z."}, "known_errors": ["This method's transition states missed our check against measurements: r²SCAN+rVV10 put 18 of 19, mostly of small molecules on silicon and metals, lower against the gas than experiments do, and was off by 0.38 eV on average (76% of their mean size, or 3.7 decades in a rate at 250 °C), and rev-vdW-DF2 by 0.30 eV (59%). A second check judged r²SCAN+rVV10's mean errors by pass marks that we fixed beforehand. Its measurements are mostly of small molecules, and its desorptions mostly of weakly bound ones, near 200 K. The 55 free-energy barriers to desorption from metals were 22% off, mostly too high, which passes, but is no better than guessing one value for all (rev-vdW-DF2 was 30% off, mostly too low, and misses). Without Au and Ag r²SCAN+rVV10's error is 32%, which would miss. The 31 on bare oxides and graphite were 18% off, which passes (rev-vdW-DF2 was 29% off, and misses). The 20 prefactors of desorption were 1.5 decades off, mostly too high, which only just passes, but is no better than guessing one value for all. The 16 free-energy barriers to a first reaction on metals were 26% off, mostly too low, which misses (rev-vdW-DF2 was 26% off, mostly too low, and misses). The 14 free-energy barriers to a layer's decomposition on metals were 51% off, mostly too high, which misses, and is no better than guessing one value for all (rev-vdW-DF2 was 50% off, and misses). The worst was four times too high, in a perfect layer that left its fragments no free site, and 3 more layers gave no value. The 10 chances that a precursor reacts at a collision were 4.2 decades off, too high in 8, which misses, and is no better than guessing one value for all (rev-vdW-DF2 was 4.0 decades off, too high in 8, and misses). About half of those references are our estimates from the dose that saturates a face, whereas the calculation is for its best site. The 12 chances that H₂ or CH₄ reacts at a collision with a metal were 1.6 decades off, too high in 12, which passes (rev-vdW-DF2 was 1.0 decades off, too high in 10, and passes). The 43 full layers' densities were 27% off, which misses. On metals the outcome was right for 42 of 43 molecules that react on heating, and 18 of 27 that leave whole, which misses. Another 5 of its slowest cases hadn't ended. No rate was checked for a precursor of Mo, Ru or Hf, on a native oxide, or for any precursor on a layer.", "In r²SCAN+rVV10, 39 bound states moved by 0.02 eV on average (1% of the binding), and by 0.2 eV at most. The tops of 34 fastest reactions moved by 0.11 eV (11% of the barrier): four were lower by 0.1 to 0.5 eV, and three were higher, the worst by 0.8 and 1.2 eV. Once a slower reaction's top fell by 0.5 eV, which made it the fastest. Both searches share their potentials and their rules for sites, so they can miss the same path.", "Outside the rates, energies are electronic ones, extrapolated to no smearing, with no zero-point, thermal or entropy terms and no spin–orbit coupling. They hold for this slab and coverage, and the slab's size wasn't varied for this case.", "The face is one ideal slab, without steps, defects or impurities other than any that its description names, and it carries one such molecule in each cell.", "These are calculated steps on ideal slabs, and no forecast of whether or where a film grows, even where the methods agree. A rule that we built on such steps called 22 of 50 published cases of selective deposition rightly (44%), where always saying “no selectivity” gets 25."], "doubts": ["The alloy is one random arrangement, with each layer half Ge and every dimer Si–Ge, whereas Ge gathers at a real face.", "Scissions were searched for within a row of dimers. One across the trough between two rows is given only if a pose fell that way, and its top might be lower, as one molecule's was by 0.25 eV."], "binding": {"value": {"quantity": "adsorption energy, which is negative where it binds. With its sign turned it's the barrier to desorption, if none lies in the way of adsorption", "eV": {"r²SCAN+rVV10": -0.77, "HSE06-D3(BJ)": -1.02, "optB88-vdW": -0.84, "rev-vdW-DF2": -0.71}, "agreement": "The slab's 4 methods with dispersion agree on the sign, and span 0.31 eV, or 40% of r²SCAN+rVV10's value."}, "relaxed_poses_above_the_lowest_in_r²SCAN+rVV10_eV": "0.00 (it reacted), 0.36 (it reacted), 0.40 (it reacted), 0.41 (it reacted), 0.48 (it reacted), 0.50 (it reacted), 0.55 (it reacted), 1.71, 1.75. These are the relaxations' own energies, before any search for a lower magnetic state.", "held_by": "one of its H, which bridges to the face's Si", "shortest_distances_Å": {"its H to the face's Si": 1.79}, "its_most_stretched_bond": "Si–H, by 5%", "states": {"the surface alone": {"bonded_neighbours_Å": {"Si51": "Si43 2.32, Ge44 2.36, Ge56 2.45"}, "loewdin_charges_e": {"Si51": 0.27, "mean of all atoms": 0.04}, "gap_eV": {"r²SCAN+rVV10": 0.57, "HSE06-D3(BJ)": 0.92}, "band_edges_from_the_vacuum_eV": {"r²SCAN+rVV10": {"highest_filled": -5.3, "lowest_empty": -4.73}, "HSE06-D3(BJ)": {"highest_filled": -5.44, "lowest_empty": -4.52}}, "dipole_e_Å": -0.2}, "the free molecule": {"bonded_neighbours_Å": {"Si73": "H74 1.49, H75 1.49, Si76 2.34, Si80 2.34", "H75": "Si73 1.49"}, "loewdin_charges_e": {"Si73": 0.24, "H75": -0.06, "mean of all atoms": 0.05}, "homo_lumo_gap_eV": {"r²SCAN+rVV10": 6.35, "HSE06-D3(BJ)": 6.89}}, "the bound molecule": {"bonded_neighbours_Å": {"Si51": "H75 1.79, Si43 2.34, Ge44 2.39, Ge56 2.50", "Si73": "H74 1.49, H75 1.56, Si80 2.35, Si76 2.35", "H75": "Si73 1.56, Si51 1.79"}, "loewdin_charges_e": {"Si51": 0.26, "Si73": 0.33, "H75": -0.1, "mean of all atoms": 0.04}, "gap_eV": {"r²SCAN+rVV10": 0.62, "HSE06-D3(BJ)": 0.98}, "dipole_e_Å": 0.13}}, "vibrations": {"method": "r²SCAN+rVV10, harmonic, with imaginary wavenumbers written as negative", "moving_atoms": "H8Si4", "zero_point_energy_less_the_reactants_eV": -0.01, "wavenumbers_per_cm": [2226, 2222, 2218, 2209, 2202, 2197, 2196, 1864, 926, 922, 913, 911, 861, 839, 779, 697, 590, 543, 537, 468, 453, 412, 373, 359, 316, 287, 239, 220, 199, 137, 125, 71, 66, 62, 47, 34]}, "positions_Å": "Si43 15.10 9.72 13.83; Ge44 18.01 12.58 13.99; Si51 15.96 11.66 14.81; Ge56 14.17 13.24 15.57; Si73 17.02 10.30 17.67; H74 16.22 11.01 18.70; H75 16.45 10.92 16.36; Si76 16.52 8.00 17.64; H77 17.63 7.29 18.31; H78 15.25 7.77 18.38; H79 16.39 7.50 16.25; Si80 19.28 10.92 17.75; H81 19.40 12.19 18.51; H82 20.04 9.84 18.44; H83 19.82 11.12 16.38"}, "notes_on_the_binding": ["HSE06-D3(BJ)'s values are less sure, since the program warned of the surface alone and the bound molecule (dispersion reference change)."], "reactions": [{"sort": "scission of its Si–H bond", "equation": "Si₃H₈ → SiH(SiH₃)₂* + H*", "reacting_bonds": {"where_the_path's_search_began": "with the molecule's Si brought to a Ge atom bonded to three Si, and its H to a Si atom bonded to three Ge, across the bond between those", "bonds_to_form": ["Si73–Ge50", "H74–Si53"], "bonds_to_break": ["Si73–H74"], "bonds_free_to_break_or_stay": ["Ge50–Si53"]}, "outcome": "One saddle was found on the path.", "values": [{"quantity": "barrier, from the bound molecule to the highest saddle", "eV": {"r²SCAN+rVV10": 0.2, "HSE06-D3(BJ)": 0.29, "optB88-vdW": 0.43, "rev-vdW-DF2": 0.34}, "agreement": "The slab's 4 methods with dispersion span 0.23 eV, or 115% of r²SCAN+rVV10's value."}, {"quantity": "energy of the highest saddle, from the reactants apart", "eV": {"r²SCAN+rVV10": -0.57, "HSE06-D3(BJ)": -0.72, "optB88-vdW": -0.4, "rev-vdW-DF2": -0.37}, "agreement": "The slab's 4 methods with dispersion agree on the sign, and span 0.35 eV, or 61% of r²SCAN+rVV10's value."}, {"quantity": "reaction energy with all the products on the surface, from the reactants apart", "eV": {"r²SCAN+rVV10": -2.48, "HSE06-D3(BJ)": -2.75, "optB88-vdW": -2.2, "rev-vdW-DF2": -2.1}, "agreement": "The slab's 4 methods with dispersion agree on the sign, and span 0.65 eV, or 26% of r²SCAN+rVV10's value."}], "notes": ["HSE06-D3(BJ)'s values are less sure, since the program warned of the surface before the step, the path's start, the saddle and the path's end (dispersion reference change)."], "states": [{"state": "the path's start", "is": "a minimum", "energy_eV": -0.62, "lengths_Å": {"Si73–Ge50": 3.31, "H74–Si53": 1.85, "Si73–H74": 1.57, "Ge50–Si53": 2.47}, "bonded_neighbours_Å": {"Ge50": "Si42 2.44, Si47 2.44, Si53 2.47", "Si53": "H74 1.85, Ge45 2.38, Ge46 2.39, Ge50 2.47", "Si73": "H75 1.49, H74 1.57, Si76 2.34, Si80 2.35", "H74": "Si73 1.57, Si53 1.85"}, "loewdin_charges_e": {"Ge50": -0.27, "Si53": 0.28, "Si73": 0.31, "H74": -0.08, "mean of all atoms": 0.04}, "gap_eV": {"r²SCAN+rVV10": 0.75, "HSE06-D3(BJ)": 1.12}, "dipole_e_Å": 0.11, "other_bonds_since_the_reactants": "Si49–H78 formed"}, {"state": "the saddle", "is": "a saddle", "energy_eV": -0.57, "lengths_Å": {"Si73–Ge50": 2.9, "H74–Si53": 1.63, "Si73–H74": 1.7, "Ge50–Si53": 2.45}, "angles_deg": {"H74–Si73–Ge50": 78, "Si53–Ge50–Si73": 66, "Si73–H74–Si53": 122, "Ge50–Si53–H74": 94}, "imaginary_wavenumber_per_cm": 103, "bonded_neighbours_Å": {"Ge50": "Si42 2.42, Si47 2.44, Si53 2.45, Si73 2.90", "Si53": "H74 1.63, Ge45 2.39, Ge46 2.40, Ge50 2.45, Si73 2.93", "Si73": "H75 1.50, H74 1.70, Si76 2.33, Si80 2.33, Si53 2.93, Ge50 2.90", "H74": "Si53 1.63, Si73 1.70"}, "loewdin_charges_e": {"Ge50": -0.27, "Si53": 0.26, "Si73": 0.32, "H74": -0.06, "mean of all atoms": 0.04}, "gap_eV": {"r²SCAN+rVV10": 0.76, "HSE06-D3(BJ)": 1.13}, "dipole_e_Å": 0.1, "other_bonds_since_the_reactants": "Si49–H78 formed"}, {"state": "the path's end", "is": "a minimum", "energy_eV": -2.48, "lengths_Å": {"Si73–Ge50": 2.39, "H74–Si53": 1.49, "Si73–H74": 4.12, "Ge50–Si53": 2.46}, "bonded_neighbours_Å": {"Ge50": "Si73 2.39, Si47 2.41, Si42 2.42, Si53 2.46", "Si53": "H74 1.49, Ge46 2.40, Ge45 2.40, Ge50 2.46", "Si73": "H75 1.49, Si76 2.34, Si80 2.35, Ge50 2.39", "H74": "Si53 1.49"}, "loewdin_charges_e": {"Ge50": -0.08, "Si53": 0.23, "Si73": 0.14, "H74": -0.05, "mean of all atoms": 0.03}, "gap_eV": {"r²SCAN+rVV10": 0.77, "HSE06-D3(BJ)": 1.15}, "dipole_e_Å": 0.21, "other_bonds_since_the_reactants": "Si49–H78 formed"}], "vibrations_at_its_top": {"method": "r²SCAN+rVV10, harmonic, with imaginary wavenumbers written as negative", "moving_atoms": "H8Si5", "zero_point_energy_less_the_reactants_eV": -0.03, "wavenumbers_per_cm": [2226, 2217, 2197, 2193, 2185, 2106, 1702, 1603, 1017, 938, 931, 907, 887, 856, 804, 694, 652, 546, 530, 512, 481, 454, 433, 392, 357, 351, 327, 322, 306, 211, 188, 176, 151, 114, 86, 78, 58, 43, -101]}, "positions_Å": {"the saddle": "Si42 7.01 6.85 13.74; Ge45 9.57 4.16 13.81; Ge46 12.46 7.08 14.00; Si47 9.69 9.57 13.96; Si49 6.22 4.91 14.81; Ge50 8.65 7.79 15.26; Si53 10.42 6.13 14.85; Si73 9.37 6.20 17.58; H74 10.51 5.69 16.42; H75 9.96 5.07 18.37; Si76 7.06 6.00 17.71; H77 6.52 7.29 18.22; H78 6.23 5.81 16.39; H79 6.58 4.85 18.52; Si80 9.98 8.32 18.36; H81 8.73 9.08 18.54; H82 10.87 9.00 17.38; H83 10.71 8.22 19.66", "the path's end": "Si42 7.00 6.82 13.75; Ge45 9.58 4.18 13.89; Ge46 12.40 7.05 13.99; Si47 9.73 9.61 13.91; Si49 6.22 4.86 14.82; Ge50 8.79 7.73 15.09; Si53 10.55 6.01 15.11; Si73 7.62 8.20 17.12; H74 10.82 5.67 16.54; H75 8.41 7.96 18.37; Si76 5.72 6.83 17.16; H77 4.62 7.39 16.33; H78 6.03 5.44 16.53; H79 5.21 6.46 18.50; Si80 6.77 10.39 17.33; H81 5.60 10.59 16.37; H82 7.78 11.42 16.99; H83 6.23 10.63 18.69"}}, {"sort": "scission of its Si–SiH₃ bond", "equation": "Si₃H₈ → SiH₂(SiH₃)* + SiH₃*", "outcome": "DFT joined no sound path from the reactants to the product. A proposed top converged to a saddle, which wasn't followed down.", "doubts": ["Some of these results are doubtful; see the notes after them."], "values": [{"quantity": "barrier, from the bound molecule to the highest saddle", "eV": {"r²SCAN+rVV10": 0.21, "HSE06-D3(BJ)": 0.31, "optB88-vdW": 0.43, "rev-vdW-DF2": 0.34}, "agreement": "The slab's 4 methods with dispersion span 0.22 eV, or 105% of r²SCAN+rVV10's value."}, {"quantity": "energy of the highest saddle, from the reactants apart", "eV": {"r²SCAN+rVV10": -0.57, "HSE06-D3(BJ)": -0.71, "optB88-vdW": -0.41, "rev-vdW-DF2": -0.37}, "agreement": "The slab's 4 methods with dispersion agree on the sign, and span 0.34 eV, or 60% of r²SCAN+rVV10's value."}, {"quantity": "reaction energy with all the products on the surface, from the reactants apart", "eV": {"r²SCAN+rVV10": -2.46, "HSE06-D3(BJ)": -2.72, "optB88-vdW": -2.21, "rev-vdW-DF2": -2.1}, "agreement": "The slab's 4 methods with dispersion agree on the sign, and span 0.62 eV, or 25% of r²SCAN+rVV10's value."}], "notes": ["HSE06-D3(BJ)'s values are less sure, since the program warned of the surface before the step, the surface after the step and the saddle (dispersion reference change)."], "states": [{"state": "the saddle", "lengths_Å": {"Si73–Si53": 3.32, "Si80–Ge52": 2.88, "Si73–Si80": 2.33}, "imaginary_wavenumber_per_cm": 114, "bonded_neighbours_Å": {"Ge52": "Si49 2.46, Si80 2.88, Ge45 2.47, Ge44 2.48", "Si53": "H74 1.84, Ge45 2.38, Ge46 2.39, Ge50 2.47", "Si73": "H75 1.49, H74 1.57, Si80 2.33, Si76 2.34", "Si80": "H81 1.48, H83 1.49, H82 1.71, Si73 2.33, Ge52 2.88"}, "loewdin_charges_e": {"Ge52": -0.19, "Si53": 0.28, "Si73": 0.31, "Si80": 0.47, "mean of all atoms": 0.04}, "gap_eV": {"r²SCAN+rVV10": 0.76, "HSE06-D3(BJ)": 1.13}, "dipole_e_Å": 0.09}, {"state": "the surface after the step", "is": "a minimum", "energy_eV": -2.46, "lengths_Å": {"Si73–Ge50": 2.38, "Si80–Si53": 2.34, "Si73–Si80": 4.25, "Ge50–Si53": 2.45}, "bonded_neighbours_Å": {"Ge50": "Si73 2.38, Si47 2.41, Si42 2.42, Si53 2.45", "Si53": "Si80 2.34, Ge46 2.40, Ge45 2.41, Ge50 2.45", "Si73": "H74 1.49, H75 1.49, Si76 2.35, Ge50 2.38", "Si80": "H82 1.49, H83 1.49, H81 1.49, Si53 2.34"}, "loewdin_charges_e": {"Ge50": -0.08, "Si53": 0.09, "Si73": 0.29, "Si80": 0.39, "mean of all atoms": 0.04}, "gap_eV": {"r²SCAN+rVV10": 0.7, "HSE06-D3(BJ)": 1.08}, "band_edges_from_the_vacuum_eV": {"r²SCAN+rVV10": {"highest_filled": -4.85, "lowest_empty": -4.15}, "HSE06-D3(BJ)": {"highest_filled": -5.03, "lowest_empty": -3.95}}, "dipole_e_Å": 0.09, "other_bonds_since_the_reactants": "Si49–H79 formed"}], "notes_on_the_results": {"doubts": ["Its saddle is DFT's version of a proposed path's top, and wasn't joined to the reactants and the product, so a higher one may lie on the way."]}}, {"sort": "a reaction in which its Si–Si bond parts", "equation": "Si₃H₈ → Si₂H₅* + SiH₃*", "reacting_bonds": {"where_the_path's_search_began": "as in a pose that reacted while it was relaxed", "bonds_to_form": ["Si73–Ge54", "Si76–Si55"], "bonds_to_break": ["Si73–Si76"]}, "outcome": "One saddle was found on the path.", "values": [{"quantity": "barrier, from the bound molecule to the highest saddle", "eV": {"r²SCAN+rVV10": 0.51, "HSE06-D3(BJ)": 0.57, "optB88-vdW": 0.74, "rev-vdW-DF2": 0.64}, "agreement": "The slab's 4 methods with dispersion span 0.23 eV, or 45% of r²SCAN+rVV10's value."}, {"quantity": "energy of the highest saddle, from the reactants apart", "eV": {"r²SCAN+rVV10": -0.26, "HSE06-D3(BJ)": -0.45, "optB88-vdW": -0.1, "rev-vdW-DF2": -0.07}, "agreement": "The slab's 4 methods with dispersion agree on the sign, and span 0.38 eV, or 146% of r²SCAN+rVV10's value."}, {"quantity": "reaction energy with all the products on the surface, from the reactants apart", "eV": {"r²SCAN+rVV10": -2.49, "HSE06-D3(BJ)": -2.73, "optB88-vdW": -2.25, "rev-vdW-DF2": -2.14}, "agreement": "The slab's 4 methods with dispersion agree on the sign, and span 0.59 eV, or 24% of r²SCAN+rVV10's value."}], "notes": ["Where two minima follow each other on the path, the saddle between them wasn't located. They can differ in conformation or in bonding.", "HSE06-D3(BJ)'s values are less sure, since the program warned of the surface before the step, intermediate 1, the saddle and the path's end (dispersion reference change)."], "states": [{"state": "the saddle", "is": "a saddle", "energy_eV": -0.26, "lengths_Å": {"Si73–Ge54": 2.55, "Si76–Si55": 2.62, "Si73–Si76": 2.48}, "angles_deg": {"Si76–Si73–Ge54": 80, "Si73–Si76–Si55": 100}, "imaginary_wavenumber_per_cm": 143, "bonded_neighbours_Å": {"Ge54": "Si43 2.45, Si55 2.52, Si73 2.55, Ge46 2.49", "Si55": "H77 1.63, Si48 2.35, Si47 2.36, Si76 2.62, Ge54 2.52", "Si73": "H74 1.51, H75 1.53, Si80 2.34, Si76 2.48, Ge54 2.55", "Si76": "H78 1.49, H79 1.49, H77 1.71, Si73 2.48, Si55 2.62"}, "loewdin_charges_e": {"Ge54": -0.05, "Si55": 0.18, "Si73": 0.23, "Si76": 0.34, "mean of all atoms": 0.04}, "gap_eV": {"r²SCAN+rVV10": 0.79, "HSE06-D3(BJ)": 1.13}, "dipole_e_Å": 0.05, "other_bonds_since_the_reactants": "Si51–H81 and Si55–H77 formed"}, {"state": "the path's end", "is": "a minimum", "energy_eV": -2.49, "lengths_Å": {"Si73–Ge54": 2.38, "Si76–Si55": 2.34, "Si73–Si76": 4.23}, "bonded_neighbours_Å": {"Ge54": "Si73 2.38, Si43 2.41, Si55 2.46, Ge46 2.46", "Si55": "Si76 2.34, Si48 2.37, Si47 2.37, Ge54 2.46", "Si73": "H75 1.49, H74 1.49, Si80 2.35, Ge54 2.38", "Si76": "H77 1.49, H79 1.49, H78 1.49, Si55 2.34"}, "loewdin_charges_e": {"Ge54": -0.05, "Si55": 0.03, "Si73": 0.28, "Si76": 0.39, "mean of all atoms": 0.04}, "gap_eV": {"r²SCAN+rVV10": 0.79, "HSE06-D3(BJ)": 1.16}, "dipole_e_Å": 0.12, "other_bonds_since_the_reactants": "Si51–H81 formed"}]}], "rates": {"about": "Rates are by transition-state theory, from each named method's energies on r²SCAN+rVV10's structures, with a value for each temperature. The spread is the range of the methods' logarithms. rev-vdW-DF2 and optB88-vdW are close kin, so their agreement shows little. Gases are ideal, with their translation, rigid rotation, symmetry number and spin. Calculated vibrations are r²SCAN+rVV10's harmonic ones, of the whole molecule and of the surface's light atoms that it engages. A small imaginary one counts as real, and any under 50 cm⁻¹ is raised to that. Estimated vibrations come from a rule of ours, which turns a gas's rigid motions into soft vibrations and is fitted to calculated ones, so their prefactors are only typical ones. On 919 calculated states, most of them outside that fit, it misses the free energy's thermal part by 12% on average (about 13-fold in a rate at 280 °C), and by far more with bulky ligands, so it's shifted to match a like calculated state where there is one. Every site is taken to cover 0.2 nm², to match the calculated one, to ignore its neighbours and to trap each molecule that strikes it while it's empty. Desorption follows from that by detailed balance. “At once” marks a constant over kT/h, about 10¹³ s⁻¹, where this theory fails and no spread is given. A reaction's rate is how fast an unreacted site is converted for good, if that were its only reaction. A product can fall back until its by-product leaves, or until a further step uses it up, which is assumed to take a second. Only the time that a site spends unreacted is counted, so a rate can exceed that step's. The rate includes the wait for a molecule, so it can't exceed the collisions, and methods that all reach that limit may still differ on the barrier. Tunnelling, other conformers and a weakly bound molecule's free gliding are left out, so the spread isn't the whole error. These are single steps on an ideal face, and not rates of growth.", "celsius": [150, 250, 350, 450], "gas_pressure_Pa": 10, "log10_collisions_with_a_site_per_second": [4.4, 4.4, 4.3, 4.3], "the_whole_molecule": {"vibrations": "calculated", "entropy_of_adsorption_J_per_mol_K_at_250_C_and_1_bar": -170, "desorption": {"log10_prefactor_per_second_at_250_C": 17.1, "arrhenius_activation_energy_eV_at_250_C": {"r²SCAN+rVV10": 0.69, "rev-vdW-DF2": 0.63, "optB88-vdW": 0.76, "HSE06-D3(BJ)": 0.94}, "log10_rate_constant_per_second": {"r²SCAN+rVV10": [8.8, 10.4, 11.4, 12.2], "rev-vdW-DF2": [9.5, 11.0, 11.9, 12.6], "optB88-vdW": [8.0, 9.7, 10.9, 11.7], "HSE06-D3(BJ)": [5.8, 8.0, 9.4, 10.4], "spread": [3.7, 3.0, 2.5, 2.2]}}, "log10_share_of_sites_taken_if_it_did_not_react": {"r²SCAN+rVV10": [-4.3, -6.0, -7.1, -7.9], "rev-vdW-DF2": [-5.1, -6.6, -7.6, -8.3], "optB88-vdW": [-3.6, -5.4, -6.6, -7.4], "HSE06-D3(BJ)": [-1.4, -3.6, -5.1, -6.1], "spread": [3.7, 3.0, 2.5, 2.2]}}, "reactions": [{"equation": "Si₃H₈ → SiH(SiH₃)₂* + H*", "vibrations": "calculated", "over_its_transition_state_from_the_bound_molecule": {"log10_prefactor_per_second_at_250_C": 11.6, "arrhenius_activation_energy_eV_at_250_C": {"r²SCAN+rVV10": 0.16, "rev-vdW-DF2": 0.3, "optB88-vdW": 0.4, "HSE06-D3(BJ)": 0.26}, "log10_rate_constant_per_second": {"r²SCAN+rVV10": [9.7, 10.1, 10.3, 10.5], "rev-vdW-DF2": [8.0, 8.7, 9.2, 9.5], "optB88-vdW": [6.9, 7.8, 8.4, 8.9], "HSE06-D3(BJ)": [8.6, 9.1, 9.5, 9.8], "spread": [2.8, 2.3, 1.9, 1.6]}}, "log10_reverse_rate_constant_per_second": {"r²SCAN+rVV10": [-9.7, -5.4, -2.5, -0.3], "rev-vdW-DF2": [-7.6, -3.7, -1.0, 0.9], "optB88-vdW": [-8.4, -4.3, -1.5, 0.4], "HSE06-D3(BJ)": [-11.2, -6.6, -3.5, -1.2], "spread": [3.6, 2.9, 2.5, 2.1]}, "log10_chance_that_a_colliding_molecule_reacts_before_it_leaves": {"r²SCAN+rVV10": [0.0, -0.5, -1.1, -1.8], "rev-vdW-DF2": [-1.5, -2.3, -2.8, -4.0], "optB88-vdW": [-1.1, -1.9, -2.5, -3.4], "HSE06-D3(BJ)": [0.0, 0.0, -0.2, -0.7], "spread": [1.5, 2.3, 2.6, 3.3]}, "log10_rate_per_site_per_second_if_it_were_the_only_reaction": {"r²SCAN+rVV10": [4.4, 3.9, 3.2, 2.5], "rev-vdW-DF2": [2.9, 2.1, 1.5, 0.3], "optB88-vdW": [3.3, 2.5, 1.9, 0.9], "HSE06-D3(BJ)": [4.4, 4.4, 4.1, 3.6], "spread": [1.5, 2.3, 2.6, 3.3]}}, {"equation": "Si₃H₈ → SiH₂(SiH₃)* + SiH₃*", "vibrations": "calculated and estimated", "over_its_transition_state_from_the_bound_molecule": {"log10_prefactor_per_second_at_250_C": 11.6, "log10_rate_constant_per_second": {"r²SCAN+rVV10": [9.7, 10.0, 10.3, 10.5], "rev-vdW-DF2": [8.0, 8.7, 9.2, 9.5], "optB88-vdW": [7.0, 7.9, 8.5, 8.9], "HSE06-D3(BJ)": [8.4, 9.0, 9.5, 9.7], "spread": [2.7, 2.1, 1.8, 1.6]}}, "log10_rate_per_site_per_second_if_it_were_the_only_reaction": {"r²SCAN+rVV10": [4.4, 3.9, 3.2, 2.4], "rev-vdW-DF2": [2.9, 2.1, 1.5, 0.3], "optB88-vdW": [3.4, 2.5, 1.9, 1.0], "HSE06-D3(BJ)": [4.4, 4.3, 4.1, 3.5], "spread": [1.5, 2.2, 2.6, 3.2]}}, {"equation": "Si₃H₈ → Si₂H₅* + SiH₃*", "vibrations": "calculated and estimated", "over_its_transition_state_from_the_bound_molecule": {"log10_prefactor_per_second_at_250_C": 11.6, "log10_rate_constant_per_second": {"r²SCAN+rVV10": [6.0, 7.1, 7.8, 8.3], "rev-vdW-DF2": [4.4, 5.8, 6.7, 7.4], "optB88-vdW": [3.3, 4.9, 6.0, 6.7], "HSE06-D3(BJ)": [5.3, 6.5, 7.3, 7.9], "spread": [2.7, 2.2, 1.8, 1.6]}}, "log10_rate_per_site_per_second_if_it_were_the_only_reaction": {"r²SCAN+rVV10": [1.6, 1.1, 0.7, 0.5], "rev-vdW-DF2": [-0.6, -0.8, -0.8, -0.9], "optB88-vdW": [-0.3, -0.5, -0.6, -0.7], "HSE06-D3(BJ)": [3.7, 2.9, 2.2, 1.8], "spread": [4.3, 3.7, 3.0, 2.7]}}]}, "run_times": ["placing of the adsorbate's starts, by geometry alone: 5 s on 4 vCPUs (AMD EPYC).", "relaxations with a learned potential, and not DFT, 2 runs (83 atoms): 1 to 41 s each on one shared H100.", "anneals by molecular dynamics, and relaxations with a learned potential, and not DFT, 5 runs (83 atoms): 17 to 62 s each on one shared H100.", "search for poses with the learned potential PET-MAD-S 1.6.0 and D3 (83 atoms): 1,090 s on 16 vCPUs (AMD EPYC).", "r²SCAN+rVV10 relaxation, with the learned potential PET-MAD choosing the steps, 19 runs (72 to 83 atoms): 57 to 866 s each on 16 vCPUs (AMD EPYC, Intel Xeon).", "r²SCAN+rVV10 single point, with a search for lower electronic states, 25 runs (72 to 83 atoms): 128 to 689 s each on 16 vCPUs (AMD EPYC, Intel Xeon).", "r²SCAN+rVV10 relaxation of a molecule in the DFT code, with the learned potential PET-MAD choosing the steps (11 atoms): 29 s on 8 vCPUs (AMD EPYC).", "r²SCAN+rVV10 single point of a molecule in the DFT code, with a search for lower electronic states (11 atoms): 36 s on 8 vCPUs (AMD EPYC).", "search for the step's paths with the learned potential PET-MAD and D3(BJ), 2 runs (83 atoms): 3,718 to 4,423 s each on 16 vCPUs (AMD EPYC).", "first guesses at the step's saddles with the learned potential PET-MAD and D3(BJ), 2 runs (83 atoms): 295 to 333 s each on 16 vCPUs (AMD EPYC).", "searches for saddles and their ends with a learned potential, and not DFT, 6 runs (83 atoms): 23 to 683 s each on one shared H100.", "turning groups about their bonds, with no energies, 2 runs: 3 s each on 4 vCPUs (AMD EPYC, Intel Xeon).", "checks of the proposed structures with the learned potential PET-MAD and D3(BJ), 2 runs (83 atoms): 168 to 283 s each on 8 vCPUs (AMD EPYC).", "r²SCAN+rVV10 search for saddles and their ends in the DFT code, with the learned potential PET-MAD choosing the steps, 4 runs (83 atoms): 307 to 2,993 s each on 32 vCPUs (AMD EPYC, Intel Xeon).", "r²SCAN+rVV10 search near a path's top in the DFT code, with the learned potential PET-MAD choosing the steps, 3 runs (83 atoms): 173 to 369 s each on 16 vCPUs (AMD EPYC, Intel Xeon).", "rev-vdW-DF2 single point, with a search for lower electronic states, 6 runs (72 to 83 atoms): 76 to 292 s each on 16 vCPUs (AMD EPYC, Intel Xeon).", "optB88-vdW single point, with a search for lower electronic states, 6 runs (72 to 83 atoms): 78 to 304 s each on 16 vCPUs (AMD EPYC, Intel Xeon).", "HSE06-D3(BJ) single point, with a search for lower electronic states, 6 runs (72 to 83 atoms): 504 to 1,510 s each on 16 vCPUs (AMD EPYC, Intel Xeon).", "rev-vdW-DF2 single point of a molecule in the DFT code, with a search for lower electronic states (11 atoms): 45 s on 8 vCPUs (Intel Xeon).", "optB88-vdW single point of a molecule in the DFT code, with a search for lower electronic states (11 atoms): 46 s on 8 vCPUs (Intel Xeon).", "HSE06-D3(BJ) single point of a molecule in the DFT code, with a search for lower electronic states (11 atoms): 57 s on 8 vCPUs (Intel Xeon).", "rev-vdW-DF2 single points on 3 structures in the DFT code, with a search for lower electronic states, 2 runs (83 atoms): 258 to 278 s each on 16 vCPUs (AMD EPYC).", "optB88-vdW single points on 3 structures in the DFT code, with a search for lower electronic states, 2 runs (83 atoms): 326 to 382 s each on 16 vCPUs (AMD EPYC).", "HSE06-D3(BJ) single points on 3 structures in the DFT code, with a search for lower electronic states, 2 runs (83 atoms): 1,037 to 2,076 s each on 16 vCPUs (AMD EPYC, Intel Xeon).", "r²SCAN+rVV10 search for saddles and their ends in the DFT code, with the learned potential PET-MAD choosing the steps (83 atoms): 18,870 s on 16 vCPUs (Intel Xeon).", "search for the lowest product with the learned potential PET-MAD and D3(BJ) (83 atoms): 301 s on 16 vCPUs (AMD EPYC).", "r²SCAN+rVV10 force constants by finite differences in the DFT code, 6 runs (72 to 83 atoms): 99 to 1,319 s each on 16 vCPUs (AMD EPYC, Intel Xeon).", "r²SCAN+rVV10 force constants by finite differences in the DFT code (11 atoms): 387 s on 8 vCPUs (AMD EPYC)."]}